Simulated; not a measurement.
{"formula": "CoNi2ZnN", "space_group": "P4/mmm", "property": "magnetic moments under pressure", "method": {"name": "r²SCAN, from cells of slightly less and more volume with the shape and atoms relaxed, at 0 K", "program": "dft", "known_error": "In our tests of r²SCAN on three strongly magnetic metals, the net moment's fall with pressure was within 12% of the measured one in two of them, but three times too small in YFe₂, and in 29 crystals whose d ln m/d ln V was 1 or more, another meta-GGA found no magnetic order in half, and typically differed by a factor of two in the rest."}, "notes": ["The remaining notes are on the crystal's structure and ground state.", "r²SCAN can give a metal moments that are too large, or that the real one lacks, and can choose the wrong order."], "structure": {"cell": {"a": 3.753, "c": 3.681}, "sites": [["Co", "1a", 0, 0, 0], ["Ni", "2e", 0, 0.5, 0.5], ["Zn", "1c", 0.5, 0.5, 0], ["N", "1b", 0, 0, 0.5]], "relaxed_in": "r²SCAN", "starting_structure": "a calculated one from the Alexandria database"}, "values": {"log_moment_slope_with_log_volume": 1.25, "hydrostatic_bulk_modulus_GPa": 209}, "ground_state": {"method": "r²SCAN", "program": "dft", "energy_above_hull_meV_per_atom": 0, "magnetic_order": "ferromagnetic"}, "notes_on_the_results": {"notes": ["With 2% less and more volume (steps of 0.02 in ln V), and the shape and atoms relaxed, in the same magnetic order, the pressure changes by +4.39 and −3.98 GPa, which is a bulk modulus of 209 GPa. Each 1% of volume changes a by 0.35% and c by 0.30%.", "The integral of the spin density's size, which is 0.43 μB per atom, changes by −2.45% when squeezed and by +2.55% when stretched, so d ln m/d ln V is 1.25. The net moment changes by −0.041 and +0.045 μB per formula unit."]}, "run_times": {"this_property": ["r²SCAN relaxation in a fixed cell, 5 runs (5 atoms, 1,694 k-points, spin-polarised, 1 step): 7 to 11 s each on 16 vCPUs (Intel Xeon), summing to 46 s."]}}